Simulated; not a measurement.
{"material": "amorphous Ta₂O₅", "defect": "interstitial Ni", "method": "These results are calculated by density functional theory, in the hybrid HSE06 unless a key names another functional. The film is modelled by 6 periodic cells, with no surface, which were chosen from 8 for a low energy and a wide gap. First the learned potential PET-MAD-S 1.6 quenched them from the melt at about 70 K/ps, with springs to keep hot anions from pairing. r²SCAN then aged each by keeping whichever of over 100 local disturbances lowered it, and r²SCAN+rVV10 relaxed it to zero stress. Plain r²SCAN then relaxed its atoms once more. Each site is a random hollow of a cell. The film only relaxes about the defect, and isn't melted or annealed with it, so an impurity that was there during growth may be bonded otherwise. The search can move the defect by a bond or more, and to another place at each charge. Our plane-wave PAW DFT code relaxed each charge at fixed volume and spin, first in r²SCAN (500 eV) from distorted starts and from the neighbouring charges' structures, and then in HSE06 (450 eV) from the best of those, and at some sites also from the bond that two holes make in the cell with nothing added, at Γ. Spin–orbit coupling and zero-point motion are left out. Charged cells have Kumagai and Oba's correction, and vertical levels that of Gake et al., both in our own code, with the film's dielectric constants from perturbation theory in r²SCAN, at Γ in one to three of its cells. A carrier that is trapped away from the defect gets a point charge of its own, even in a neutral cell. Where such a neutral has one pair and no spin, the defect's point charge is shifted by the dipole of the ions' moves. With a distant carrier the correction is rough, and can be off by more than the error stated below.", "known_error": "In our tests, mostly on vacancies, H and main-group guests in oxides and nitrides, a site's thermodynamic level in HSE06 moved by 0.05 eV in VASP at the same structures (root mean square), by 0.2 in a cell four times as large, and by 0.2 with 60% more starts, which moved a mean of six sites by 0.1. Most hardly moved, and a few by 1 eV or more. Those starts moved HSE06's vertical levels by 0.4 eV, and formation energies in both HSE06 and r²SCAN by 0.2, apart from two sites in Si₃N₄. Where we compared them, HSE06's gaps of such cells lay from about 1.5 eV under measured ones (SiO₂ and AlN) to about 1 over (Nb₂O₅), so whether a level near an edge is in a real film's gap isn't settled.", "check_against_measurements": "In HSE06, eleven vertical levels in amorphous oxides were 0.9 eV from measured absorption, photoemission and detrapping energies (root mean square), which misses our bar of 0.6, though an absorption also has the attraction that these leave out. The error in a change was 1.2 eV, against 2.1 for predicting none. HSE06's thermodynamic levels in two silicate glasses failed against redox potentials in melts: under 80% of pairs were in order, and changes were worse than predicting none. A melt compensates each charge and these cells don't, and the errors follow the defect's charge, by about 1 eV for each unit.", "definitions": "A level is the Fermi level at which two relaxed charges are equal in energy, whatever barrier lies between them. A vertical level keeps the atoms of its first charge, and has no attraction between electron and hole. Each method's edges are its own highest filled and lowest empty levels of the same cell with nothing added. They can be tail states, and they and the film's own traps can lie on the miscoordinated atoms that a fast quench leaves. U is the level at which a charge gains an electron less that at which it loses one. It is given only at sites where every carrier is on or beside the defect, and the spin on the Ni changes in both steps with no bond between anions made or broken, so its mean needn't be the difference of the mean levels. A carrier counts as spread if under about half of it lies in a sphere of 15 atoms' volume. So small a cell can't hold a shallow, hydrogen-like state. A state with no unpaired electron is spin-restricted. Each method has its own state of each charge, which is the lowest that it found before any correction, except that one with a spread carrier has to be 0.7 eV lower to count, and one with a carrier trapped elsewhere 0.5 eV. Charges that weren't tried can be lower, as the film itself can trap further carriers. A bond is any contact within 0.45 Å of the covalent radii's sum that no third atom bridges at over 80°. But two cations, or two anions, that have two N or O neighbours in common count as bonded only if they share a filled orbital near the gap. Formation energies have the Fermi level at the method's own valence edge, and exchange atoms with fcc Ni. They leave out what the glass itself gained, where undoing the defect shows a gain. If the Ni held all the change, its formal valence would be the charge. An atom's spin or share is that in its Voronoi cell. Where a state lists contacts between the film's cations, two that have an N or O neighbour in common appear only if they share a filled orbital near the gap. A real bond can be missing from that list.", "charges_tried": ["+4", "+3", "+2", "+1", "0"], "site": "4 of 6", "place_angstrom": [1.04, 3.09, 7.76], "the_host_cells_atoms_by_number_of_bonds_in_r2scan": {"O": {"2": 60, "3": 15}, "Ta": {"4": 1, "5": 14, "6": 14, "7": 1}}, "structure_before_relaxing_made_from_the_r2scan_host": {"lattice_angstrom": [[11.385, -0.149, 0.019], [-0.15, 11.592, -0.033], [0.018, -0.032, 11.585]], "positions_angstrom": {"O1": [10.08, 2.67, 7.03], "O2": [6.6, 0.81, 3.03], "O3": [1.36, 6.99, 7.25], "O4": [3.78, 0.42, 7.86], "O5": [0.48, 7.33, 9.8], "O6": [8.26, 4.22, 11.68], "O7": [0.49, 2.14, 9.58], "O8": [6.89, 9.37, 9.47], "O9": [7.6, 3.61, 7.08], "O10": [2.51, 10.36, 0.51], "O11": [4.69, 9.65, 7.81], "O12": [7.02, 8.35, 1.96], "O13": [11.04, 9.82, 5.12], "O14": [7.84, -1.3, 3.63], "O15": [6.18, 9.3, 5.57], "O16": [6.3, 3.47, 1.63], "O17": [4.39, 12.11, 4.33], "O18": [3.3, 6.65, 11.03], "O19": [7.62, 5.57, 5.23], "O20": [2.9, 8.93, 9.8], "O21": [3.16, 3.26, 3.51], "O22": [10.96, 4.2, 2.57], "O23": [5.86, 11.61, 6.14], "O24": [5.0, 9.76, 3.15], "O25": [5.49, 5.91, 6.39], "O26": [0.71, 3.21, 4.6], "O27": [2.99, 5.38, 8.45], "O28": [10.39, 6.23, 0.28], "O29": [1.05, 8.03, 0.74], "O30": [7.23, 1.32, 10.94], "O31": [9.91, 0.61, 10.91], "O32": [1.83, 5.92, 3.08], "O33": [3.13, 7.97, 2.15], "O34": [2.7, 1.44, 5.53], "O35": [10.83, 11.57, 8.2], "O36": [8.93, 3.02, 9.53], "O37": [5.44, 6.15, 1.56], "O38": [9.92, 4.56, 5.12], "O39": [10.57, 9.06, 7.38], "O40": [4.81, 8.71, 12.05], "O41": [4.74, -0.13, -0.85], "O42": [8.76, 2.34, 4.22], "O43": [1.4, 4.73, 10.34], "O44": [5.26, 4.44, 10.68], "O45": [5.44, 7.28, 4.06], "O46": [7.19, 8.03, 7.38], "O47": [10.53, 6.99, 5.65], "O48": [8.61, 5.39, 2.57], "O49": [8.7, 2.24, 1.59], "O50": [7.46, 10.57, 0.38], "O51": [10.63, 3.26, 0.09], "O52": [1.69, 3.47, 1.33], "O53": [5.51, 6.9, 9.08], "O54": [4.97, 2.94, 6.67], "O55": [10.93, 4.89, 8.23], "O56": [8.29, 5.77, 8.56], "O57": [1.56, 8.15, 4.63], "O58": [6.59, 11.63, 8.61], "O59": [1.82, 9.71, 7.11], "O60": [1.99, 11.42, 9.68], "O61": [3.05, 2.33, 10.8], "O62": [9.18, 7.98, 10.01], "O63": [1.12, 0.97, 0.16], "O64": [9.67, 8.7, 1.1], "O65": [7.14, 6.5, 11.04], "O66": [0.72, 9.73, 2.76], "O67": [3.63, 1.03, 1.75], "O68": [6.24, 3.42, 4.28], "O69": [1.26, 0.86, 3.19], "O70": [10.63, 0.6, 5.22], "O71": [8.32, 10.63, 6.8], "O72": [10.82, 6.96, 3.08], "O73": [11.19, 9.85, 10.6], "O74": [8.25, 7.74, 4.51], "O75": [9.77, 11.05, 2.4], "Ta76": [10.14, 10.75, 6.67], "Ta77": [4.39, 1.2, 6.33], "Ta78": [9.17, 4.08, 8.09], "Ta79": [6.02, 10.81, 4.24], "Ta80": [3.07, 0.58, 0.01], "Ta81": [1.41, 4.15, 3.03], "Ta82": [7.3, 2.46, 2.95], "Ta83": [11.18, 10.98, 3.55], "Ta84": [1.27, 3.03, 11.06], "Ta85": [6.26, 4.25, 5.96], "Ta86": [4.24, 5.78, 9.75], "Ta87": [8.92, 2.14, 11.29], "Ta88": [6.42, 4.98, 0.48], "Ta89": [9.8, 4.78, 1.17], "Ta90": [3.02, 1.44, 3.56], "Ta91": [6.43, 11.18, 10.41], "Ta92": [1.08, 5.91, 8.8], "Ta93": [5.16, 7.96, 2.25], "Ta94": [10.33, 2.7, 5.2], "Ta95": [8.29, 9.75, 1.81], "Ta96": [1.19, 7.81, 2.8], "Ta97": [0.49, 8.29, 6.22], "Ta98": [10.72, 8.1, 11.14], "Ta99": [2.96, 10.22, 8.42], "Ta100": [6.54, 9.98, 7.49], "Ta101": [7.51, 7.32, 9.38], "Ta102": [2.94, 8.55, 11.71], "Ta103": [0.22, 0.26, 10.04], "Ta104": [6.63, 7.31, 5.51], "Ta105": [9.4, 6.22, 4.26], "Ni106": [1.04, 3.09, 7.76]}}, "gap_in_hse06_ev": 5.05, "gap_in_r2scan_ev": 3.94, "levels": [{"charges": "+4/+3", "above_valence_edge_in_hse06_ev": 1.37, "below_conduction_edge_in_hse06_ev": 3.68, "above_valence_edge_in_r2scan_ev": -0.14, "notes_on_hse06": ["Here a carrier lies mainly on the film's atoms beyond the defect's first neighbours at charge +4, in a trap that the film has anyway or that the defect made."]}, {"charges": "+3/+2", "above_valence_edge_in_hse06_ev": 1.34, "below_conduction_edge_in_hse06_ev": 3.71, "above_valence_edge_in_r2scan_ev": 1.06}, {"charges": "+2/+1", "above_valence_edge_in_hse06_ev": 3.4, "below_conduction_edge_in_hse06_ev": 1.65, "above_valence_edge_in_r2scan_ev": 2.58}, {"charges": "+1/0", "above_valence_edge_in_hse06_ev": 4.19, "below_conduction_edge_in_hse06_ev": 0.86, "above_valence_edge_in_r2scan_ev": 2.96}, {"charges": "+4/+2", "above_valence_edge_in_hse06_ev": 1.35, "below_conduction_edge_in_hse06_ev": 3.7, "above_valence_edge_in_r2scan_ev": 0.46, "notes_on_hse06": ["Here a carrier lies mainly on the film's atoms beyond the defect's first neighbours at charge +4, in a trap that the film has anyway or that the defect made."]}], "vertical_levels": [{"from_charge": "+3", "to_charge": "+2", "above_valence_edge_in_hse06_ev": 2.68, "below_conduction_edge_in_hse06_ev": 2.37}, {"from_charge": "+2", "to_charge": "+3", "above_valence_edge_in_hse06_ev": -0.24, "below_conduction_edge_in_hse06_ev": 5.29, "notes_on_hse06": ["Here it lies within the valence band."]}, {"from_charge": "+2", "to_charge": "+1", "above_valence_edge_in_hse06_ev": 4.65, "below_conduction_edge_in_hse06_ev": 0.4}, {"from_charge": "+1", "to_charge": "+2", "above_valence_edge_in_hse06_ev": 2.13, "below_conduction_edge_in_hse06_ev": 2.92}, {"from_charge": "0", "to_charge": "+1", "above_valence_edge_in_hse06_ev": 2.51, "below_conduction_edge_in_hse06_ev": 2.54}], "u_by_charge_in_hse06_ev": {"+2": 2.06, "+1": 0.79}, "states_in_hse06": [{"charge": "+4", "unpaired_electrons": 2, "carriers": "some trapped elsewhere in the film", "lowest_of_the_charges_tried_at_fermi_levels": "below 1.35 eV", "formation_energy_in_r2scan_ev": -4.75, "correction_included_in_hse06_ev": 1.63, "bonds_of_the_added_Ni": "O at 1.82, O at 1.88, O at 2.12, O at 2.15, O at 2.19 Å", "new_bonds_between_anions": ["O47–O72 at 1.45 Å"], "atoms_with_most_spin": [{"atom": "Ni106", "spin": 1.75}], "trapped_pairs": [{"what": "two holes, in a new bond", "mainly_on": [{"atom": "O47", "from_the_added_atom_angstrom": 5.8, "bonds": "O at 1.45, Ta at 2.04, Ta at 2.21 Å"}, {"atom": "O72", "from_the_added_atom_angstrom": 7.0, "bonds": "O at 1.45, Ta at 2.17, Ta at 2.27 Å"}]}], "other_minima": [{"uncorrected_energy_over_this_in_hse06_ev": 0.82, "unpaired_electrons": 2}, {"uncorrected_energy_over_this_in_hse06_ev": 1.28, "unpaired_electrons": 4}, {"uncorrected_energy_over_this_in_hse06_ev": 1.49, "unpaired_electrons": 2, "carriers": "on or beside the defect"}, {"uncorrected_energy_over_this_in_hse06_ev": 1.76, "unpaired_electrons": 0, "carriers": "on or beside the defect"}], "unpaired_electrons_tried_in_either_method": [0, 2, 4], "starts": {"HSE06": 5, "r²SCAN": 25}, "largest_force_ev_per_angstrom": 0.017, "relaxed_positions_of_atoms_that_moved_over_0.15_angstrom": {"O1": [9.67, 2.38, 6.95], "O3": [0.8, 6.85, 7.15], "O5": [0.36, 7.09, 9.85], "O7": [0.7, 2.06, 9.68], "O9": [7.31, 3.7, 7.16], "O16": [6.22, 3.46, 1.5], "O17": [4.48, 12.23, 4.29], "O19": [7.4, 5.47, 5.13], "O21": [3.0, 3.27, 3.65], "O22": [10.8, 4.36, 2.85], "O26": [0.55, 3.34, 4.79], "O27": [2.85, 5.64, 8.33], "O28": [10.36, 6.19, 0.52], "O32": [1.71, 6.0, 3.21], "O34": [2.64, 1.19, 5.5], "O36": [9.09, 3.05, 9.32], "O38": [9.64, 4.6, 5.79], "O42": [8.77, 2.6, 4.06], "O43": [1.53, 4.61, 10.27], "O44": [5.19, 4.49, 10.55], "O47": [10.88, 6.85, 4.93], "O49": [8.71, 2.49, 1.49], "O52": [1.52, 3.58, 1.48], "O54": [4.74, 2.91, 6.6], "O55": [11.02, 4.38, 8.2], "O56": [8.4, 5.88, 8.44], "O57": [1.75, 8.31, 4.68], "O59": [1.85, 9.54, 7.18], "O61": [3.11, 2.31, 11.03], "O72": [10.73, 7.21, 3.53], "O74": [8.31, 7.59, 4.74], "Ta78": [9.02, 4.28, 7.78], "Ta81": [1.31, 4.23, 3.21], "Ta82": [7.23, 2.53, 2.83], "Ta84": [1.37, 3.03, 11.21], "Ta85": [6.02, 4.19, 5.92], "Ta87": [8.92, 2.26, 11.13], "Ta89": [9.75, 4.65, 1.24], "Ta92": [0.96, 5.76, 8.76], "Ta93": [5.34, 7.96, 2.19], "Ta94": [10.21, 2.6, 5.19], "Ta96": [1.44, 7.91, 2.85], "Ta97": [0.61, 8.41, 6.2], "Ta98": [10.68, 7.95, 11.22], "Ta103": [0.28, 0.11, 10.25], "Ta105": [9.14, 5.96, 4.34], "Ni106": [-0.56, 2.39, 8.4]}}, {"charge": "+3", "unpaired_electrons": 1, "carriers": "on or beside the defect", "formation_energy_in_r2scan_ev": -4.89, "correction_included_in_hse06_ev": 0.82, "bonds_of_the_added_Ni": "O at 1.75, O at 1.77, O at 1.82, O at 1.86 Å", "atoms_with_most_spin": [{"atom": "Ni106", "spin": 0.84}, {"atom": "O7", "spin": 0.11, "from_the_added_atom_angstrom": 1.7, "bonds": "Ni at 1.75, Ta at 2.05, Ta at 2.10 Å"}], "other_minima": [{"uncorrected_energy_over_this_in_hse06_ev": 0.22, "unpaired_electrons": 1}, {"uncorrected_energy_over_this_in_hse06_ev": 0.25, "unpaired_electrons": 3}, {"uncorrected_energy_over_this_in_hse06_ev": 0.45, "unpaired_electrons": 3, "carriers": "some trapped elsewhere in the film"}, {"uncorrected_energy_over_this_in_hse06_ev": 0.68, "unpaired_electrons": 1, "carriers": "some trapped elsewhere in the film"}, {"uncorrected_energy_over_this_in_hse06_ev": 1.62, "unpaired_electrons": 1, "carriers": "some trapped elsewhere in the film"}, {"uncorrected_energy_over_this_in_hse06_ev": 2.55, "unpaired_electrons": 3, "carriers": "some trapped elsewhere in the film"}], "unpaired_electrons_tried_in_either_method": [1, 3], "starts": {"HSE06": 7, "r²SCAN": 24}, "largest_force_ev_per_angstrom": 0.016, "relaxed_positions_of_atoms_that_moved_over_0.15_angstrom": {"O1": [10.53, 2.66, 7.28], "O2": [6.86, 0.89, 3.19], "O3": [1.43, 7.07, 7.47], "O5": [0.28, 7.3, 9.93], "O6": [8.22, 4.37, 11.63], "O7": [0.66, 2.01, 9.49], "O8": [6.98, 9.5, 9.37], "O12": [6.79, 8.61, 1.57], "O14": [7.77, -1.42, 3.53], "O18": [2.55, 6.55, 10.82], "O19": [7.68, 5.63, 5.42], "O22": [11.15, 4.16, 2.53], "O26": [0.75, 3.39, 4.64], "O27": [3.39, 5.77, 8.74], "O28": [10.24, 6.19, 0.5], "O29": [0.88, 8.0, 0.89], "O30": [7.32, 1.51, 10.77], "O31": [9.96, 0.81, 10.79], "O32": [1.99, 6.0, 3.17], "O35": [10.82, 11.46, 8.32], "O36": [9.13, 3.34, 9.38], "O37": [5.76, 6.11, 1.7], "O38": [9.82, 4.49, 5.76], "O40": [4.54, 7.82, 11.67], "O41": [4.89, -0.16, -0.78], "O42": [9.1, 2.46, 4.18], "O43": [1.46, 4.24, 9.75], "O44": [4.87, 4.64, 10.96], "O47": [10.58, 6.91, 5.81], "O48": [8.77, 5.11, 2.88], "O49": [8.85, 2.55, 1.48], "O50": [7.67, 10.77, 0.22], "O51": [10.77, 3.35, 0.01], "O52": [1.89, 3.83, 1.18], "O53": [5.44, 7.36, 8.91], "O55": [11.22, 4.93, 8.22], "O56": [8.42, 5.98, 8.38], "O61": [3.16, 2.21, 10.89], "O62": [8.92, 7.92, 10.27], "O64": [9.6, 8.66, 1.28], "O65": [6.67, 6.34, 10.67], "O67": [3.57, 0.88, 1.75], "O68": [6.51, 3.49, 4.32], "O70": [10.71, 0.62, 5.38], "O72": [10.87, 6.89, 3.28], "O73": [11.05, 9.79, 10.74], "Ta78": [9.24, 4.41, 7.81], "Ta80": [3.18, 0.45, -0.03], "Ta81": [1.57, 4.26, 3.01], "Ta82": [7.55, 2.54, 2.97], "Ta84": [1.41, 2.88, 11.2], "Ta86": [4.5, 6.38, 10.17], "Ta87": [8.99, 2.39, 11.04], "Ta88": [6.34, 4.85, 0.51], "Ta89": [9.78, 4.63, 1.32], "Ta91": [6.57, 11.34, 10.31], "Ta92": [1.53, 6.12, 9.1], "Ta94": [10.54, 2.65, 5.36], "Ta96": [1.15, 7.83, 2.95], "Ta97": [0.52, 8.27, 6.37], "Ta98": [10.51, 7.94, 11.25], "Ta101": [7.37, 7.45, 9.23], "Ta102": [2.64, 8.39, 11.71], "Ta103": [0.17, 0.07, 10.14], "Ta105": [9.42, 6.17, 4.49], "Ni106": [0.38, 3.43, 8.52]}}, {"charge": "+2", "unpaired_electrons": 2, "carriers": "on or beside the defect", "lowest_of_the_charges_tried_at_fermi_levels": "above 1.35 eV and below 3.40 eV", "formation_energy_in_r2scan_ev": -3.83, "correction_included_in_hse06_ev": 0.57, "bonds_of_the_added_Ni": "O at 1.82, O at 1.88, O at 2.10, O at 2.10, O at 2.20 Å", "atoms_with_most_spin": [{"atom": "Ni106", "spin": 1.74}], "other_minima": [{"uncorrected_energy_over_this_in_hse06_ev": 0.14, "unpaired_electrons": 2}], "unpaired_electrons_tried_in_either_method": [0, 2], "starts": {"HSE06": 2, "r²SCAN": 16}, "largest_force_ev_per_angstrom": 0.044, "relaxed_positions_of_atoms_that_moved_over_0.15_angstrom": {"O1": [9.74, 2.39, 6.91], "O3": [1.19, 6.96, 7.34], "O5": [0.33, 7.05, 9.86], "O6": [8.27, 4.33, 11.55], "O7": [0.75, 2.07, 9.66], "O9": [7.37, 3.7, 7.19], "O17": [4.49, 12.23, 4.29], "O22": [10.96, 4.09, 2.7], "O25": [5.36, 5.93, 6.25], "O26": [0.68, 3.33, 4.79], "O28": [10.3, 6.17, 0.48], "O30": [7.33, 1.39, 10.81], "O31": [9.98, 0.75, 10.82], "O34": [2.66, 1.19, 5.51], "O35": [10.83, 11.76, 8.28], "O36": [9.18, 3.11, 9.27], "O38": [9.74, 4.54, 5.71], "O39": [10.61, 9.18, 7.48], "O42": [8.86, 2.49, 4.02], "O43": [1.55, 4.64, 10.35], "O47": [10.42, 7.05, 5.76], "O48": [8.65, 5.22, 2.75], "O49": [8.74, 2.5, 1.44], "O54": [4.84, 2.94, 6.54], "O55": [11.12, 4.43, 8.15], "O56": [8.46, 5.9, 8.38], "O61": [3.13, 2.27, 10.97], "O65": [7.09, 6.54, 10.89], "O72": [10.81, 6.89, 3.22], "Ta78": [9.1, 4.32, 7.68], "Ta82": [7.32, 2.56, 2.81], "Ta84": [1.38, 3.02, 11.21], "Ta87": [8.99, 2.31, 11.06], "Ta89": [9.76, 4.64, 1.3], "Ta92": [1.06, 5.74, 8.79], "Ta98": [10.67, 7.92, 11.21], "Ta103": [0.29, 0.1, 10.23], "Ni106": [-0.5, 2.41, 8.37]}}, {"charge": "+1", "unpaired_electrons": 1, "carriers": "on or beside the defect", "lowest_of_the_charges_tried_at_fermi_levels": "above 3.40 eV and below 4.19 eV", "formation_energy_in_r2scan_ev": -1.26, "correction_included_in_hse06_ev": 0.24, "bonds_of_the_added_Ni": "O at 1.85, O at 1.88, O at 2.18, O at 2.31 Å", "atoms_with_most_spin": [{"atom": "Ni106", "spin": 0.95}], "unpaired_electrons_tried_in_either_method": [1, 3], "starts": {"HSE06": 1, "r²SCAN": 14}, "largest_force_ev_per_angstrom": 0.023, "relaxed_positions_of_atoms_that_moved_over_0.15_angstrom": {"O1": [9.76, 2.65, 6.87], "O5": [0.39, 7.19, 9.8], "O7": [0.71, 2.1, 9.59], "O9": [7.43, 3.71, 7.2], "O35": [10.89, 11.74, 8.19], "O42": [8.8, 2.4, 4.05], "O55": [11.0, 4.61, 8.17], "Ni106": [-0.19, 2.47, 8.01]}}, {"charge": "0", "unpaired_electrons": 0, "carriers": "on or beside the defect", "lowest_of_the_charges_tried_at_fermi_levels": "above 4.19 eV", "formation_energy_in_r2scan_ev": 1.7, "bonds_of_the_added_Ni": "O at 1.81, O at 1.82, O at 2.09 Å", "unpaired_electrons_tried_in_either_method": [0, 2], "starts": {"HSE06": 1, "r²SCAN": 18}, "largest_force_ev_per_angstrom": 0.031, "relaxed_positions_of_atoms_that_moved_over_0.15_angstrom": {"O1": [10.37, 3.21, 7.04], "O3": [1.15, 6.92, 7.21], "O5": [0.62, 7.46, 9.85], "O26": [0.64, 3.08, 4.45], "O27": [2.97, 5.55, 8.45], "O38": [10.0, 4.54, 4.89], "O55": [10.75, 5.11, 8.62], "O56": [8.1, 5.78, 8.6], "O70": [10.51, 0.58, 4.92], "O75": [9.78, 10.99, 2.26], "Ta76": [10.14, 10.94, 6.56], "Ta78": [9.09, 4.21, 8.23], "Ta103": [0.24, 0.15, 10.15], "Ni106": [-0.56, 1.75, 7.71]}}]}